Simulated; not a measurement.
{"formula": "Ba3Sc2WO9", "space_group": "P-3m1", "property": "Raman spectrum", "method": {"name": "harmonic modes at Γ, from force constants, Born charges and Raman tensors by perturbation theory in r²SCAN, with Placzek's formula for a powder's areas at 532 nm and 300 K, off resonance", "program": "The DFT code, with our own scripts for the modes, their symmetries and their areas", "known_error": "In our tests on 40 insulators, half of 110 measured Raman lines were met within 1.4%, and nine in ten within 7%; the line of largest area was the one that is measured strongest in 8 of 10 crystals (whose spectra we took from memory), and no efficiency was set against a measured one."}, "notes": ["Strongest means of largest area. Widths aren't calculated, and a narrow line may stand taller.", "Only a few kinds of bond are examined in naming a mode's motion, so it may also stretch others.", "The values leave out spin–orbit coupling.", "The remaining notes are on the crystal's structure and ground state.", "The gap in r²SCAN is typically 20 to 30% too narrow, by our tests."], "caution": "Some of these results are doubtful; see the notes after them.", "structure": {"cell": {"a": 5.823, "c": 7.149}, "sites": [["Ba", "1a", 0, 0, 0], ["Ba", "2d", "1/3", "2/3", 0.3243], ["Sc", "2d", "1/3", "2/3", 0.8431], ["W", "1b", 0, 0, 0.5], ["O", "3e", 0.5, 0, 0], ["O", "6i", 0.157, 0.843, 0.6546]], "relaxed_in": "r²SCAN", "starting_structure": "a calculated one, made by putting other elements into a structure from the Materials Project or the Crystallography Open Database and relaxing it with the learned potential PET-OMat"}, "values": {"lines_allowed_by_symmetry": 9, "strongest_line_cm-1": 816, "strongest_line_percent_of_area": 42, "strongest_line_efficiency_1e-9_per_cm_per_sr": 280, "total_efficiency_1e-9_per_cm_per_sr": 660, "lines": [{"frequency_cm-1": 102, "symmetry": "A1g", "area_percent_of_strongest": 26, "kinetic_energy_and_motion": "Ba 96%"}, {"frequency_cm-1": 104, "symmetry": "Eg", "area_percent_of_strongest": 14, "kinetic_energy_and_motion": "Ba 97%"}, {"frequency_cm-1": 156, "symmetry": "Eg", "area_percent_of_strongest": "<1", "kinetic_energy_and_motion": "O 96%"}, {"frequency_cm-1": 332, "symmetry": "Eg", "area_percent_of_strongest": 3, "kinetic_energy_and_motion": "Sc 94%; stretches Sc–O"}, {"frequency_cm-1": 349, "symmetry": "A1g", "area_percent_of_strongest": 31, "kinetic_energy_and_motion": "Sc 86%"}, {"frequency_cm-1": 422, "symmetry": "Eg", "area_percent_of_strongest": 25, "kinetic_energy_and_motion": "O 99%"}, {"frequency_cm-1": 448, "symmetry": "A1g", "area_percent_of_strongest": 13, "kinetic_energy_and_motion": "O 90%"}, {"frequency_cm-1": 572, "symmetry": "Eg", "area_percent_of_strongest": 24, "kinetic_energy_and_motion": "O 98%; stretches W–O and Sc–O"}, {"frequency_cm-1": 816, "symmetry": "A1g", "area_percent_of_strongest": 100, "kinetic_energy_and_motion": "O 99%; stretches W–O and Sc–O"}], "optical_modes_by_where_symmetry_allows_them": {"Raman": "4A1g + 5Eg", "infrared": "7A2u + 9Eu", "neither Raman nor infrared": "2A1u + A2g"}, "mean_electronic_permittivity": 4.56}, "ground_state": {"method": "r²SCAN", "program": "dft", "energy_above_hull_meV_per_atom": 0, "magnetic_order": "none"}, "notes_on_the_results": {"notes": ["In the vibration at 816 cm⁻¹, with the largest move of an atom taken as 0.1 Å, the first-order changes of length include +0.10 Å for W–O (1.93 Å long) and −0.10 to 0.00 Å for Sc–O (2.02 to 2.23 Å long, and changing most at 2.23).", "For the three strongest lines, the sites with at least 15% of the kinetic energy are: O2 (99%) in the A1g line at 816 cm⁻¹; Sc (86%) in the A1g line at 349 cm⁻¹; Ba2 (96%) in the A1g line at 102 cm⁻¹. An element's sites are numbered in the structure's order.", "With a least direct gap of only 3.00 eV in r²SCAN, the Raman strengths are rough, and in our test a gap of 1.2 eV gave ZnO the wrong strongest line. They grow fast as a gap narrows, so any error in the gap shows in them, and a laser of 2.33 eV that is near the real gap, or above it, gives other strengths, by resonance.", "A separate calculation of its harmonic spectrum, by frozen waves, found no imaginary mode at its own wavevectors."]}, "run_times": {"this_property": ["r²SCAN DFPT Γ-point phonons, permittivity and Born charges with their ground state (15 atoms, 100 k-points, further k-points of its own for the field's response): 35 s on 16 vCPUs (AMD EPYC).", "r²SCAN DFPT Raman tensors and χ⁽²⁾ with their ground state (15 atoms, 4×4×4 k-mesh, further k-points of its own for the field's response): 2.3 min on 16 vCPUs (Intel Xeon).", "Together these used 46 vCPU-minutes."]}}